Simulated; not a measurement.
{"formula": "IrAsSe", "space_group": "P2_13", "property": "band gap under pressure", "method": {"name": "r²SCAN, from cells of slightly less and more volume with the shape and atoms relaxed, at 0 K", "program": "dft", "known_error": "In our tests of r²SCAN on nine mostly stiff crystals without moments, the gap's dE/d ln V was on average 1.0 eV from the measured one and its dE/dP 7 meV per GPa, though a soft crystal's error per GPa can be many times that."}, "notes": ["The slopes leave out spin–orbit coupling, which can change them.", "The remaining notes are on the crystal's structure and ground state.", "The gap in r²SCAN is typically 20 to 30% too narrow, by our tests."], "values": {"gap_slope_with_pressure_meV_per_GPa": -11.9, "gap_slope_with_log_volume_eV": 1.99, "least_direct_gap_slope_with_log_volume_eV": -2.34, "hydrostatic_bulk_modulus_GPa": 168}, "structure": {"cell": {"a": 5.972}, "sites": [["Ir", "4a", 0.005, 0.005, 0.005], ["As", "4a", 0.6193, 0.6193, 0.6193], ["Se", "4a", 0.3831, 0.3831, 0.3831]], "relaxed_in": "r²SCAN", "starting_structure": "a calculated one from the Materials Project"}, "ground_state": {"method": "r²SCAN", "program": "dft", "energy_above_hull_meV_per_atom": 8, "band_gap_eV": 1.63, "band_gap_with_spin_orbit_eV": 1.58, "magnetic_order": "none"}, "notes_on_the_results": {"notes": ["With 2% less and more volume (steps of 0.02 in ln V), and the shape and atoms relaxed, the pressure changes by +3.52 and −3.19 GPa, which is a bulk modulus of 168 GPa.", "The r²SCAN gap changes by −41 meV when squeezed and by +39 meV when stretched, so dE/d ln V is 1.99 eV and dE/dP is −11.9 meV per GPa.", "The least direct gap changes by +46 meV when squeezed and by −48 meV when stretched, so its dE/d ln V is −2.34 eV and its dE/dP is 13.9 meV per GPa.", "The remaining notes are on the crystal's structure and ground state.", "The crystal lies 8 meV per atom above another structure of this formula, one from OQMD in space group Pca2_1."]}, "run_times": {"this_property": ["r²SCAN relaxation in a fixed cell, 3 runs (12 atoms, 250 k-points): from 9 s (3 steps) to 14 s (4 steps) on 16 vCPUs (AMD EPYC), summing to 33 s.", "r²SCAN single point with band energies, 3 runs (12 atoms, 54 k-points, bands at 32 k-points): 16 to 18 s each on 4 vCPUs (AMD EPYC), summing to 51 s.", "Together these used 12 vCPU-minutes."]}}